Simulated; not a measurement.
{"formula": "Ni0.75Mg1.25GeO4", "space_group": "Fd-3m", "property": "random alloy", "of": {"alloy": "(Ni1-xMgx)2GeO4", "x": 0.625}, "method": {"name": "r²SCAN+U (U = 2.4 eV on Ni) on a special quasirandom cell of 56 atoms, at 0 K and without the entropy of mixing; the gap is HSE06's without spin–orbit coupling, from that cell's highest filled level to its lowest empty one", "program": "The DFT code, and icet 4.0 for the arrangement", "known_error": "In our tests on 44 magnetic insulators of 3d metals, HSE06 missed the measured gap, mostly an edge of absorption, by 0.7 eV on average, and was usually too wide."}, "notes": ["The gap is that of one small arrangement, whose outermost levels may lie on a few atoms, so it can differ in a larger cell.", "r²SCAN+U can choose the wrong magnetic order for an end member, or give one to a crystal that really has none.", "The distances are means over each shared site's 6 nearest atoms.", "The formation energy is relative to hcp Mg, Ni's fitted energy, diamond Ge and O₂'s fitted energy."], "values": {"band_gap_eV": 4.21, "mixing_energy_meV_per_atom": -6.0, "interaction_parameter_eV_per_shared_site": -0.09, "formation_energy_eV_per_atom": -2.259, "net_spin_moment_μB_per_atom": 0.0, "mean_sizes_of_spin_moments_in_atomic_spheres_μB": {"Ni": 1.7}, "density_g_per_cm3": 5.01, "volume_Å3_per_atom": 10.0, "volume_above_vegards_law_percent": -0.1, "mean_nearest_neighbour_distances_Å": {"Ni–O": 2.07, "Mg–O": 2.06}}, "structure": {"origin_choice": 2, "cell": {"a": 8.243}, "sites": [[{"Ni": 0.375, "Mg": 0.625}, "16c", 0, 0, 0], ["Ge", "8b", 0.375, 0.375, 0.375], ["O", "32e", 0.2503, 0.2503, 0.2503]], "relaxed_in": "r²SCAN+U", "starting_structure": "one between the relaxed Ni2GeO4 and Mg2GeO4, both begun in the structure of Ni2GeO4, which is a calculated one from the Materials Project"}, "ground_state": {"method": "r²SCAN+U", "program": "dft", "energy_above_hull_meV_per_atom": 0}, "notes_on_the_results": {"notes": ["Among measured and predicted phases the hull is of MgNiGeO4 (Imma) and Mg2GeO4 (Fd-3m), and lies 6 meV per atom below the end members in this structure, from which the mixing energy is taken.", "The cell's spins were started in the antiferromagnetic order that was found for Ni2GeO4. No other start was tried, so a lower state may exist, and a real alloy's spins may be disordered. The mixing energy is taken from each end member's own lowest state, which for Mg2GeO4 has no moments.", "The structure is the supercell's average, in Ni2GeO4's symmetry, and the atoms lie up to 0.03 Å from its sites. A learned potential took the relaxation's first steps, and DFT finished it."]}, "run_times": {"this_property": ["r²SCAN+U single point, 10 runs: from 4 s (14 atoms, 4×4×4 k-mesh, spin-polarised) to 78 s (28 atoms, 216 k-points, spin-polarised) on 4 vCPUs, summing to 3.8 min.", "r²SCAN+U relaxation (14 atoms, 4×4×4 k-mesh, spin-polarised, 5 steps): 8 s on 4 vCPUs (Intel Xeon 6975P-C).", "r²SCAN+U single point with band energies (28 atoms, 216 k-points, bands at 64 k-points, spin-polarised): 4 s on one H100 GPU.", "r²SCAN+U single point with band energies (28 atoms, 216 k-points, bands at 6 k-points, spin-polarised): 54 s on 4 vCPUs (AMD EPYC 9R45).", "The learned potential PET-MAD, first guess at the structure, which DFT may not use (14 atoms): 11 s on 4 vCPUs (AMD EPYC).", "r²SCAN single point, 3 runs (14 atoms): from 8 s (4×4×4 k-mesh, spin-polarised) to 11 s (7×7×7 k-mesh) on 4 vCPUs (Intel Xeon), summing to 28 s.", "r²SCAN relaxation, 2 runs (14 atoms, 4×4×4 k-mesh): 8 s (4 steps) and 9 s (6 steps) on 4 vCPUs (Intel Xeon).", "r²SCAN single point with band energies, 2 runs (14 atoms, 7×7×7 k-mesh): 7 s (bands at 2 k-points) and 11 s (bands at 32 k-points) on 4 vCPUs (Intel Xeon).", "The learned potential PET-OMat, relaxations of the shaken end members, with the choice of their supercell (56 atoms): 30 s on 4 vCPUs (AMD EPYC).", "icet and the learned potential PET-OMat, search for a special quasirandom structure, and its relaxation to start DFT from (56 atoms): 31 s on 4 vCPUs (AMD EPYC).", "r²SCAN+U relaxation (56 atoms, 3×3×3 k-mesh, spin-polarised, 4 steps): 1.7 min on 16 vCPUs (Intel Xeon).", "r²SCAN+U single point (56 atoms, 96 k-points, spin-polarised): 3.5 min on 16 vCPUs (Intel Xeon).", "r²SCAN+U single point with band energies, 2 runs (56 atoms, 96 k-points, spin-polarised): 3.5 min (bands at 7 k-points) and 4.9 min (bands at 96 k-points) on 16 vCPUs (Intel Xeon).", "HSE06 single point (56 atoms, 12 k-points, spin-polarised): 4.0 min on 16 vCPUs (Intel Xeon).", "Together these used 5.1 vCPU-hours and 4 s of an H100.", "Its runs, timed or not, include those on its pure end members."]}}